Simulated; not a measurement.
{"formula": "MgAl2O4", "space_group": "Fd-3m", "property": "point defect", "of": {"defect": "interstitial Al"}, "method": {"name": "HSE06 supercell at one k-point, with the atoms relaxed from where r²SCAN left them after a search in PBEsol, and corrected for its size, with r²SCAN's changes of energy in a larger supercell of 182 atoms", "program": "VASP 6.6.1, with our DFT code for the band gap and the permittivities, and pydefect 0.10.1 for the correction", "known_error": "This sort of defect wasn't checked systematically, but donors' levels deeper than 0.1 eV were 0.3 eV from measured ones on average, and anion vacancies' 0.5 eV; those tests had no larger supercell and no relaxation in the hybrid."}, "notes": ["Charges from +3 to +1 were calculated, in a supercell of 84 atoms whose images lie 9.9 Å apart. There, at one mean-value k-point, away from Γ, VASP relaxed eight defect structures with PBEsol, and then, with r²SCAN, the best at each charge that the defect held. A relaxation stops, often at its first step in the second functional, once it is predicted to gain under 4 meV more in the first or 8 meV in the second, and that gain is counted. One that runs out of steps may have up to 50 meV left. The size correction (after Kumagai and Oba) uses a static permittivity of 7.9.", "Each charge's spin was chosen in PBEsol, at a k-point that splits degenerate levels, so a higher one may be the true one. Only its likeliest places were calculated, so a lower one may have been missed. Only the nearest neighbours are listed, so longer bonds may be left out.", "The remaining notes are on the crystal's structure and ground state.", "The gap in r²SCAN is typically 20 to 30% too narrow, by our tests."], "caution": "Some of these results are doubtful; see the notes after them.", "values": {"host_band_gap_eV": 7.18, "stable_charges": [3, 2, 1, 0], "further_charges_may_be_stable": true, "transition_levels": [{"charges": "+3/+2", "above_valence_band_eV": 5.01, "below_conduction_band_eV": 2.17}, {"charges": "+2/+1", "above_valence_band_eV": 6.0, "below_conduction_band_eV": 1.18}, {"charges": "+1/0", "above_valence_band_eV": 7.09, "below_conduction_band_eV": 0.09, "kind": "shallow donor"}], "capture_of_a_carrier": {"charge_before": 2, "captures": "hole", "zero_phonon_line_eV": 5.01, "relaxation_energy_eV": 1.63, "mean_phonon_energy_meV": 90, "huang_rhys_factor": null, "classical_barrier_to_nonradiative_capture_eV": 1.75, "emission_peak_if_radiative_eV": 3.38, "emission_width_at_300_K_eV": 0.93}}, "structure": {"origin_choice": 2, "cell": {"a": 8.085}, "sites": [["Mg", "8a", 0.125, 0.125, 0.125], ["Al", "16d", 0.5, 0.5, 0.5], ["O", "32e", 0.2636, 0.2636, 0.2636]], "relaxed_in": "r²SCAN", "starting_structure": "a measured one from the Crystallography Open Database"}, "ground_state": {"method": "r²SCAN", "program": "our DFT code", "energy_above_hull_meV_per_atom": 0, "magnetic_order": "none"}, "notes_on_the_results": {"notes": ["VASP then relaxed the perfect cell and three of the defect's structures in HSE06, on the same lattice. The perfect cell's atoms hardly moved. The valence-band top is the perfect cell's highest level, moved by r²SCAN's step from its k-point to the true top, and the gap of 7.2 eV is HSE06's by our DFT code.", "With r²SCAN, VASP also relaxed the states that are stable or nearly so in a larger supercell, of 182 atoms whose images lie 12.8 Å apart, and corrected them likewise. That changed their energies by +0.12 eV at +3, +0.04 eV at +2 and −0.03 eV at +1. HSE06 wasn't run in that cell, and its energies at those charges are given the same changes.", "As the Fermi level rises through the gap, the defect's charge goes from +3 to +2, then +1, then 0. (+3/+2) lies 5.01 eV above the valence-band top and 2.17 eV below the conduction-band bottom. (+2/+1) lies 6.00 eV above the valence-band top and 1.18 eV below the conduction-band bottom. (+1/0) is shallow: no supercell had that charge, and a hydrogen-like model with a calculated band mass of 0.4 free-electron masses binds it by roughly 0.086 eV. No negative state was found to be stable in the gap.", "Counting from the valence-band top, the study from r²SCAN's energies, in the same gap, has (+3/+2) at 4.97 eV; (+2/+1) at 6.21 eV; (+1/0) shallow, about 0.086 eV from the conduction-band bottom by a hydrogen-like model.", "At a charge of +3, it has 6 O at 1.87 to 1.95 Å and 2 Mg at 2.26 Å. At a charge of +2, with one unpaired electron and 42% of the atoms' spin on one Al, it has 3 O at 1.73 to 1.85 Å, and one Mg atom has moved 1.6 Å away from it. At a charge of +1, it has 3 O at 1.74 to 2.07 Å, and one Mg atom has moved 1.3 Å away from it.", "The defect's own relaxation in HSE06 gained 0.01 eV at +3, 0.01 eV at +2 and 0.01 eV at +1.", "At a charge of +2 the defect can capture a hole from the valence-band top, which frees 5.01 eV. The atoms then move, by 9.5 amu^½ Å in mass-weighted distance, and give 1.63 eV to phonons, so the emission peaks at 3.38 eV. Of that relaxation, 0.58 eV is the correction for the cell's size, mostly for the ions' polarisation beyond it. The motion and its forces are only those within the cell. By the forces that set off that motion, the phonons' mean energy is 90 meV, and so the Huang–Rhys factor is 18. That makes the band 0.90 eV wide at half its height in the cold, and 0.93 eV at 300 K. The two states' parabolas cross 1.8 eV up, which is the classical barrier to capture without light. Any error in HSE06's gap passes into these energies. Stiff modes rule the phonons' mean energy, and far softer ones the atoms' motion, so that Huang–Rhys factor can't be trusted. In our one test, HSE06 put the emission of C in GaN 0.6 eV too low.", "No run was made at a charge of 0, so a deeper state there isn't ruled out. No run was made at a negative charge, since the search stops where PBEsol shows no level of the defect's own for more electrons, so such a state isn't ruled out. No search was made for a distortion that traps its electron on the host's atoms, and one so light is taken to stay free.", "A shallow level's depth isn't the hybrid's own, since the model takes its mass and permittivity from the study in r²SCAN. HSE06 often makes so wide a gap too narrow, by a few tenths of an eV or, in the widest, by over 2 eV, so levels may lie further from one edge or both than is given, and one just inside the true gap may be missed."]}, "run_times": {"this_property": ["Our DFT code, r²SCAN single point (14 atoms, 4×4×4 k-mesh): 5 s on 4 vCPUs (AMD EPYC).", "Our DFT code, HSE06 single point with band energies (14 atoms, 4×4×4 k-mesh, bands at 1 k-point): 14 s on 16 vCPUs (AMD EPYC).", "Our DFT code, r²SCAN single point with band energies (14 atoms, 5×5×5 k-mesh, bands at 4 k-points): 4 s on 4 vCPUs (AMD EPYC).", "Our DFT code, r²SCAN DFPT Γ-point phonons, permittivity and Born charges with their ground state (14 atoms, 4×4×4 k-mesh, 4×4×4 k-mesh for the density and further k-points of its own for the field's response): 30 s on 4 vCPUs (AMD EPYC).", "pydefect, finite-size charge corrections, 20 runs: 1 to 4 s each on 4 vCPUs (AMD EPYC), summing to 45 s.", "Its runs, timed or not, include those on the perfect crystal, and the semilocal search for the defect's structures."]}}